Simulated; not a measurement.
{"formula": "GdTiSbO6", "space_group": "P312", "property": "magnetic ground state among collinear orders", "method": {"name": "r²SCAN", "program": "dft", "known_error": "On compounds whose moments are Gd's in our tests, it told rightly whether a magnet has a net moment or is an antiferromagnet in 74 of 88, and gave a net moment to 14 of the 68 antiferromagnets. Its competing phases and elements may have used any of our builds. Put on one zero, their energies agreed within 0.13 meV per atom in nine of ten, but about one magnetic run in fifty ended in another state."}, "notes": ["The moments are spins alone, and a site's is that within a sphere whose radius is about 0.4 of its atom's shortest bond.", "The values with spin–orbit coupling rest on a further run, with no atom moved and the spins started along c. All the others leave it out.", "In a wide-gap oxide of Ti, V, Nb, Ta, Mo or W, the gap in r²SCAN is typically 0 to 15% below the measured edge of absorption, by our tests."], "caution": "Some of these results are doubtful; see the notes after them.", "values": {"magnetic_order": "ferromagnetic", "kind_of_order_is_decided_in_this_method": false, "net_moment_μB_per_formula_unit": 7.0, "magnetisation_T": 0.71, "site_moments_μB": {"Gd": 6.88}, "with_spin_orbit": {"sizes_of_spin_moments_μB": {"Gd": 6.85}, "net_spin_moment_μB_per_formula_unit": 6.97}, "without_it_on_the_same_k_points": {"sizes_of_spin_moments_μB": {"Gd": 6.88}, "net_spin_moment_μB_per_formula_unit": 7.0}, "list_of_orders": [{"order": "spins opposed in all of the Gd–Gd pairs at 4.94 Å and 2/3 at 5.19 Å", "energy_meV_per_magnetic_atom": -0.1}, {"order": "spins opposed in all of the Gd–Gd pairs at 4.94 Å and none at 5.19 Å", "energy_meV_per_magnetic_atom": 0.0}, {"order": "spins opposed in half of the Gd–Gd pairs at 4.94 Å and 2/3 at 5.19 Å", "energy_meV_per_magnetic_atom": 0.0}, {"order": "spins opposed in none of the Gd–Gd pairs at 4.94 Å and 2/3 at 5.19 Å", "energy_meV_per_magnetic_atom": 0.0}, {"order": "parallel spins", "energy_meV_per_magnetic_atom": 0}]}, "structure": {"cell": {"a": 5.187, "c": 4.938}, "sites": [["Gd", "1a", 0, 0, 0], ["Ti", "1d", "1/3", "2/3", 0.5], ["Sb", "1f", "2/3", "1/3", 0.5], ["O", "6l", 0.0019, 0.366, 0.2811]], "relaxed_in": "r²SCAN", "starting_structure": "a calculated one, made by putting other elements into a structure from the Materials Project or the Crystallography Open Database and relaxing it with the learned potential PET-OMat"}, "ground_state": {"method": "r²SCAN", "program": "dft", "energy_above_hull_meV_per_atom": 15}, "notes_on_the_results": {"notes": ["By their coarse meshes of k-points, the list's energies can be several meV off.", "The lowest orders that were compared lie within 1 meV per magnetic atom of each other, so in this method the crystal would order only below about 10 K, if at all, unless other pairs of spins couple more strongly.", "The magnetic order is undecided, since the lowest states are too close to rank with confidence. One of them has opposed spins and no net moment, and the values are for another.", "No state is clearly lower than this one, of those found from five collinear starts. The list's distances and energies, per Gd, are from rougher runs with fewer k-points, on the structure relaxed from parallel spins. With the full k-points, and relaxed only where that promised a gain, the best other state lies 0.1 meV per Gd lower. That is so slight that parallel spins are shown by convention."]}}